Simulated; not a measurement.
{"formula": "Bi2PdZrO6", "space_group": "C2", "property": "point defect", "of": {"defect": "Sn on Bi's site"}, "method": {"name": "HSE06 supercell at one k-point, with the atoms held where r²SCAN left them after a search in PBEsol, and corrected for its size", "program": "VASP 6.6.1, with our DFT code for the band gap and the permittivities, and pydefect 0.10.1 for the correction"}, "notes": ["Charges from +1 to −1 were calculated, in a supercell of 60 atoms whose images lie 10.0 Å apart. There, at one mean-value k-point, away from Γ, VASP relaxed nine defect structures with PBEsol, and then, with r²SCAN, the best at each charge that the defect held. A relaxation stops, often at its first step in the second functional, once it is predicted to gain under 4 meV more in the first or 8 meV in the second, and that gain is counted. One that runs out of steps may have up to 50 meV left. The size correction (after Kumagai and Oba) uses a static permittivity of 28 to 106 by axis.", "Only the nearest neighbours are listed, so longer bonds may be left out.", "In such a compound of Bi and Pd, HSE06's gap may be too wide as well as too narrow, and the levels' depths err with it.", "The remaining notes are on the crystal's structure and ground state.", "In our tests on compounds of Rh, Ir, Pd, Pt or Au with oxygen or a halogen, the gap in r²SCAN was typically 30 to 50% narrower than HSE06's, which may itself be too wide."], "caution": "Some of these results are doubtful; see the notes after them.", "values": {"host_band_gap_eV": 2.62, "stable_charges": null, "transition_levels": [{"charges": "+1/-1", "above_valence_band_eV": null, "below_conduction_band_eV": null}]}, "structure": {"cell": {"a": 10.788, "b": 5.558, "c": 5.013, "beta": 109.64}, "sites": [["Bi", "4c", 0.2418, 0, 0.7317], ["Pd", "2a", 0, 0.9525, 0], ["Zr", "2b", 0, 0.4407, 0.5], ["O", "4c", 0.0864, 0.6979, 0.3004], ["O", "4c", 0.0894, 0.1953, 0.3003], ["O", "4c", 0.181, 0.3901, 0.813]], "relaxed_in": "r²SCAN", "starting_structure": "a calculated one from the Alexandria database"}, "ground_state": {"method": "r²SCAN", "program": "our DFT code", "energy_above_hull_meV_per_atom": 109, "magnetic_order": "none"}, "notes_on_the_results": {"notes": ["VASP then ran HSE06 on three of the defect's structures and on the perfect cell, with the atoms held. Those are the states that were stable in r²SCAN or might become so, and the hybrid hasn't tested any other charge. The valence-band top is the perfect cell's highest level, moved by r²SCAN's step from its k-point to the true top, and the gap of 2.6 eV is HSE06's by our DFT code. These values leave out spin–orbit coupling, which narrows the ground state's gap by 0.09 eV.", "The study in r²SCAN has these doubts. At a charge of −1, but for the move of the conduction-band bottom to HSE06's, electrons are bound hardly more deeply than in the perfect crystal, if at all, and may lie on the host. So that charge isn't counted. Whether a charge more negative than +1 is stable isn't known, since that turns on an energy that this method can't give. The hybrid ran only on its structures, so a level beside a charge of −1 isn't settled here either.", "As the Fermi level rises through the gap, the defect's charge seems to go from +1 to −1. (+1/−1) isn't settled, and came out 1.56 eV above the valence-band top and 1.06 eV below the conduction-band bottom. It takes more than one electron at once (negative U), and there the charge 0 lies 0.20 eV higher.", "Counting from the valence-band top, the study from r²SCAN's energies, in the same gap, has (+1/−1) at 1.57 eV. Not all of that study's levels are settled.", "At a charge of −1, it has 4 O at 2.20 to 2.60 Å, where Bi had 5 O at 2.21 to 2.53 Å (of which 1 O is now 2.80 Å away). At a charge of +1, it has 6 O at 2.04 to 2.36 Å, where Bi had 5 O at 2.21 to 2.53 Å."], "on_the_method": {"known_error": "Twenty donors' levels were 0.13 eV from measured ones on average, but the eight deeper than 0.1 eV were 0.3 off and the worst 1.2."}}, "run_times": {"this_property": ["Our DFT code, r²SCAN single point (10 atoms, 72 k-points): 8 s on 4 vCPUs (Intel Xeon).", "Our DFT code, HSE06 single point with band energies (10 atoms, 135 k-points, bands at 6 k-points): 1.9 min on 16 vCPUs (AMD EPYC).", "Our DFT code, r²SCAN single point with band energies (10 atoms, 135 k-points, bands at 4 k-points): 17 s on 4 vCPUs (Intel Xeon).", "Our DFT code, r²SCAN DFPT Γ-point phonons, permittivity and Born charges with their ground state (10 atoms, 120 k-points, further k-points of its own for the field's response): 79 s on 16 vCPUs (AMD EPYC).", "Our DFT code, r²SCAN DFPT Γ-point phonons with their ground state (10 atoms, 480 k-points): 2.1 min on 16 vCPUs (Intel Xeon).", "pydefect, finite-size charge corrections, 10 runs: 2 to 3 s each on 4 vCPUs (AMD EPYC), summing to 26 s.", "Its runs, timed or not, include those on the perfect crystal, and the semilocal search for the defect's structures."]}}